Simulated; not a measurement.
{"formula": "Ta2Co2AlSb", "space_group": "I-42d", "property": "piezoelectric response", "method": {"name": "r²SCAN, from the Berry phases and stresses of strained cells, the Born charges and the vibrations at Γ, at 0 K", "program": "dft", "known_error": "In our tests of r²SCAN on three crystals like wurtzite, d₃₃ was 2 to 20% from the measured one, and a soft crystal's coefficients, or those whose electrons' and atoms' parts largely cancel, can be much further off."}, "notes": ["The coefficients are the independent ones of one domain, in Voigt's notation, with x along a and y in the plane of a and b. e is for a held strain, and d for a free crystal. Both change sign in the inverted crystal.", "The values leave out spin–orbit coupling.", "The remaining notes are on the crystal's structure and ground state.", "r²SCAN puts the magnetic metals Cr, Fe and Co too low in energy beside many of their compounds, so one that has been made can seem unstable, most of all where that element is among its competing phases.", "In an intermetallic compound, boride, carbide or silicide of a transition metal, the gap in r²SCAN can be too wide as well as too narrow."], "values": {"largest_longitudinal_e_C_per_m2": 0.78, "largest_longitudinal_d_pC_per_N": 4.0, "largest_shear_d_pC_per_N": 7.0, "size_of_hydrostatic_d_pC_per_N": 0.0, "largest_longitudinal_g_mV_m_per_N": 15.1, "largest_thickness_coupling_k2_percent": 0.7, "largest_shear_thickness_coupling_k2_percent": 1.8, "largest_clamped_film_e31f_C_per_m2": 0.8, "largest_harvesting_figure_GPa": 2.4, "e_C_per_m2": {"e14": 0.68, "e36": 0.67}, "d_pC_per_N": {"d14": 7.0, "d36": 6.9}, "elastic_constants_GPa": {"C11": 345, "C12": 106, "C13": 104, "C33": 338, "C44": 96.5, "C66": 97.5}}, "structure": {"cell": {"a": 5.818, "c": 11.63}, "sites": [["Ta", "8c", 0, 0, 0.2434], ["Co", "8d", 0.2466, 0.25, 0.125], ["Al", "4a", 0, 0, 0], ["Sb", "4b", 0, 0, 0.5]], "relaxed_in": "r²SCAN", "starting_structure": "a calculated one from the Open Quantum Materials Database"}, "ground_state": {"method": "r²SCAN", "program": "dft", "energy_above_hull_meV_per_atom": 51, "magnetic_order": "none"}, "notes_on_the_results": {"notes": ["The longitudinal e is largest in size along (x, y, z) = (0.58, 0.58, 0.58), at +0.78 C/m². Of that, +0.51 comes from the electrons with the atoms held, and +0.27 from the atoms' shifts, to which the vibration at 273 cm⁻¹ (71% Co and 21% Sb, by kinetic energy) gives +0.17.", "A plate's most nearly longitudinal thickness vibration has a coupling k² of up to 0.7%, with the plate's normal along (x, y, z) = (0.58, 0.58, 0.58). Along it, the static permittivity with the cell held is 29.7, and the stiffness against stretching is 313 GPa. A shear thickness vibration's k² is up to 1.8%, with the normal along the lattice's [110]. Its motion is along (x, y, z) = (0.00, 0.00, 1.00), with an e of 0.68 C/m² in size and a stiffness at zero field of 96.5 GPa. The static permittivity along that normal is 29.7.", "In a film that its substrate holds in the plane, the transverse coefficient e₃₁,f, which is the charge on its faces for a stretch in the plane, is up to 0.80 C/m² in size, with the film's normal along (x, y, z) = (0.41, 0.82, 0.41). With that normal, e₃₁,f is −0.80 C/m² for a stretch along (x, y, z) = (0.71, 0.00, −0.71), against −0.22 for one across that. Of the −0.80, −0.52 comes from the electrons with the atoms held, and −0.28 from the atoms' shifts, to which the vibration at 273 cm⁻¹ (71% Co and 21% Sb, by kinetic energy) gives −0.23. The harvesting figure e₃₁,f²/ε is up to 2.4 GPa, with the normal along (x, y, z) = (0.41, 0.82, 0.41), where the film's relative permittivity is 29.9.", "In size, the largest longitudinal d is 4.0 pC/N, along (x, y, z) = (0.58, 0.58, 0.58). The largest voltage coefficient g of a plate with electrodes on its faces, which is d over the free crystal's permittivity, both along its normal, is 15.1 mV m/N, along (x, y, z) = (0.58, 0.58, 0.58). The largest shear coefficient of any cut is 7.0 pC/N in size, with the field along a, and the shear in the plane normal to the field. The crystal isn't polar, so an equal pressure on all sides gives no polarisation."]}, "run_times": {"this_property": ["r²SCAN DFPT Γ-point phonons, permittivity and Born charges with their ground state (12 atoms, 147 k-points, further k-points of its own for the field's response): 44 s on 16 vCPUs (AMD EPYC).", "r²SCAN single point with Berry-phase polarisation, 5 runs (12 atoms, 6×6×6 k-mesh): 18 to 35 s each on 4 vCPUs (AMD EPYC), summing to 2.3 min.", "Together these used 21 vCPU-minutes."]}}